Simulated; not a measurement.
{"formula": "Nb2RuTe4", "space_group": "C2/m", "property": "electric field gradients and quadrupole couplings", "method": {"name": "r²SCAN", "program": "dft", "known_error": "In our tests on 74 crystals, 83 quadrupole couplings of various elements lay typically 10% from the measured ones, and within 25% four times in five, though small ones can be far off."}, "notes": ["The gradients are for atoms at rest. Vzz is the tensor's principal value of largest size. A coupling is the size of eQVzz/h, for the isotope's tabulated quadrupole moment Q (Stone, IAEA, INDC(NDS)-0833, 2021). A site's number counts its element's sites in the structure's order.", "Spin–orbit coupling is left out, which can move the gradients at and beside Te. In our tests it moved some heavy elements' by next to nothing, and Bi's in Bi₂Se₃ by over half."], "caution": "Some of these results are doubtful; see the notes after them.", "structure": {"cell": {"a": 14.182, "b": 3.781, "c": 6.734, "beta": 116.23}, "sites": [["Ru", "2a", 0, 0, 0], ["Nb", "4i", 0.2575, 0, 0.3257], ["Te", "4i", 0.0951, 0, 0.439], ["Te", "4i", 0.3665, 0, 0.0249]], "relaxed_in": "r²SCAN", "starting_structure": "a calculated one from the Alexandria database"}, "values": {"sites": {"Ru": {"Vzz_1e21_V_per_m2": 6.65, "asymmetry": 0.88, "isotope": "101Ru", "quadrupole_coupling_size_MHz": 73.9, "highest_NQR_line_MHz": 19.9}, "Nb": {"Vzz_1e21_V_per_m2": -4.04, "asymmetry": 0.34, "Vzz_axis": "towards a neighbouring Te", "isotope": "93Nb", "quadrupole_coupling_size_MHz": 31.3, "highest_NQR_line_MHz": 5.16}, "Te1": {"Vzz_1e21_V_per_m2": -8.64, "asymmetry": 0.39}, "Te2": {"Vzz_1e21_V_per_m2": -13.9, "asymmetry": 0.6}}}, "ground_state": {"method": "r²SCAN", "program": "dft", "energy_above_hull_meV_per_atom": 95, "magnetic_order": "none"}, "notes_on_the_results": {"notes": ["By Löwdin's projections, Nb's d orbitals hold 4.42 electrons, and dxy + dx²−y² − (dxz + dyz)/2 − dz² is −0.23, with z along the axis of Vzz. These counts move charge from anions to cations, so they compare only between sites with like neighbours, and to about 0.03 electron. A positive imbalance makes Vzz more positive, but uneven p orbitals, which aren't counted, often outweigh it.", "At Ru, Te1 and Te2, a coarser mesh of k-points may change the gradient by up to a quarter, or by 0.04 × 10²¹ V/m² where it is small.", "Where the asymmetry is near 1, Vzz's sign and axis say little."]}, "run_times": {"this_property": ["r²SCAN single point with electric field gradients, 2 runs (7 atoms): 16 s (1,296 k-points) and 40 s (2,916 k-points) on 16 vCPUs (AMD EPYC).", "r²SCAN single point (7 atoms, 648 k-points): 10 s on 16 vCPUs (AMD EPYC).", "Together these used 18 vCPU-minutes."]}}